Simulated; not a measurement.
{"formula": "Gd(SO4)(OH)", "space_group": "P2_1/c", "property": "magnetic ordering temperature, exchange couplings and magnons", "method": {"name": "r²SCAN fit to collinear orders' energies, with a classical Monte Carlo", "program": "The DFT code and UppASD 6.0.2", "known_error": "Our tests had too few crystals with such spins to give its error."}, "notes": ["These values belong to the calculated collinear order, which may well not be the real one, and another order would have others.", "The couplings are from the energies of collinear orders, with the relaxed crystal held. 14 runs were made, in cells of up to 64 atoms. The k-meshes have 15 to 30 points.", "The Curie–Weiss temperature is much rougher than an ordering temperature, and can have the wrong sign where couplings compete.", "A coupling's neighbours are the number of such pairs that an atom of its first site has, on average.", "With the same couplings, quantum spins S would have mean-field and Curie–Weiss temperatures (S + 1)/S times as large as these classical ones.", "The model leaves out the spins' dipolar energy, which matters where they order at a few kelvin.", "The remaining notes are on the crystal's structure and ground state.", "The gap in r²SCAN is typically 20 to 30% too narrow, by our tests.", "r²SCAN can choose the wrong magnetic order, or give one to a crystal that really has none."], "caution": "Some of these results are doubtful; see the notes after them.", "values": {"neel_temperature_K": null, "mean_field_temperature_K": null, "curie_weiss_temperature_K": -2.0, "model_keeps_the_order": null, "magnon_bandwidth_meV": null, "mean_spins_with_what_they_induce_μB": {"Gd": 7.0}, "chief_couplings": [{"pair": "Gd–Gd", "distance_Å": 3.58, "neighbours": 1, "spins": "opposed", "J_meV": -0.37}, {"pair": "Gd–Gd", "distance_Å": 3.86, "neighbours": 1, "spins": "opposed", "J_meV": -0.2}, {"pair": "Gd–Gd", "distance_Å": 4.41, "neighbours": 2, "spins": "parallel", "J_meV": 0.02}, {"pair": "Gd–Gd", "distance_Å": 6.28, "neighbours": 2, "spins": "opposed", "J_meV": 0.01}]}, "structure": {"cell": {"a": 4.413, "b": 12.254, "c": 6.953, "beta": 111.02}, "sites": [["Gd", "4e", 0.1639, 0.0618, 0.3014], ["H", "4e", 0.2128, 0.6541, -0.0206], ["S", "4e", 0.4119, 0.1475, 0.8917], ["O", "4e", 0.1982, 0.0687, 0.9511], ["O", "4e", 0.2353, 0.2503, 0.8268], ["O", "4e", 0.235, 0.5826, 0.0432], ["O", "4e", 0.2917, 0.6661, 0.431], ["O", "4e", 0.4808, 0.0991, 0.7176]], "relaxed_in": "r²SCAN", "starting_structure": "a measured one from the Crystallography Open Database"}, "ground_state": {"method": "r²SCAN", "program": "dft", "energy_above_hull_meV_per_atom": 0, "magnetic_order": "antiferromagnetic", "kind_of_order_is_decided_in_this_method": false}, "notes_on_the_results": {"notes": ["They are fitted to E = −Σ J e·e over pairs of unit vectors, so a positive J favours parallel spins. There are 7 couplings, out to 6.3 Å, which take in those of longer bonds. Of the couplings, 3 are too small to tell from none, and taken as none. The fit has no separate term for one bond within that reach. The fit misses the energies by 0.01 meV per spin, where those energies span 0.58 meV per spin.", "All of one atom's couplings add up to: Gd +0.58 meV. In such a sum each counts as positive where it favours this order. In the model, parallel spins lie 0.55 meV per spin above this order, with the structure held.", "Cooled in UppASD, the model ends in another collinear order, 0.01 meV per spin below this order. That gain is 4.7% of the cooled state's energy. In that state the Gd–Gd pairs at 6.28 Å that are opposed in this order have a mean cosine of +1.00. The gain is under twice what the fit misses its own energies by, so it doesn't show which state is really lower.", "In a classical Monte Carlo (UppASD) the cooled state orders at 0.50 K, against 2.4 K in mean field. Since that state isn't the collinear order that was calculated, neither of its temperatures is given as a value. Its couplings of over a twentieth of the strongest join the spins only into chains. The Monte Carlo's figure then rests on what little holds the order together, and on the shape of the sample that was simulated, so it isn't given as a value. Whether and where the real crystal orders would also depend on quantum fluctuations and on the anisotropy, which is left out.", "The remaining notes are on the crystal's structure and ground state.", "The magnetic order is undecided, since the lowest states are too close to rank with confidence."]}, "run_times": {"this_property": ["r²SCAN single point, 14 runs (spin-polarised): from 14 s to 33 s (both of those: 32 atoms, 30 k-points) on 16 vCPUs (AMD EPYC), summing to 4.9 min.", "UppASD, classical Heisenberg Monte Carlo temperature scan with the model's ground state (4 spins and 12 couplings per cell, supercells of some thousands of spins): 23 s on 16 vCPUs (AMD EPYC).", "Together these used 84 vCPU-minutes."]}}